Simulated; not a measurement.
{"material": "amorphous SiO₂/largely crystalline HfO₂ with an oxide layer of 50% Sn and 50% Sr", "family": "dipole layers between amorphous silica and largely crystalline hafnia", "design": {"dopant": "Sr", "codopant": "Sn", "share": 50}, "added_cations_1e14_per_cm2": {"Sn": 3.63, "Sr": 3.63}, "method": "Learned potentials made this structure. NEP89 quenched the two films, and PET-MAD relaxed them, and then, with every mass set to 25 u, melted the middle of the stack at 5000 K, held it at 3200 K for 4.5 ps, cooled it to 1400 K in 9 ps and then to 100 K, and relaxed it. r²SCAN at 500 eV (PAW, Γ point, dipole correction) then relaxed it for up to 12 steps, towards 0.12 eV/Å. Atoms tagged 0 stayed where the potentials put them, and those tagged 2 moved as one body. The undoped stacks' and crystalline oxides' values were calculated beforehand in the DFT code, with the same PAW files. A threshold shift is the vacuum step of a blank, which is the same stack with a layer of HfO₂, less this stack's.", "check_against_measurements": "This method missed its check: for six elements, differences between mean shifts were 0.32 V off, where 0.25 was allowed and predicting no change gives 0.44. That supports a large change's direction, and not its size. The other quantities are unchecked. No measured shift was compared for Sn. Measured with Sr alone, in other stacks: the most negative of five caps of unknown dose (Kirsch et al., Applied Physics Letters, 2008), whose shifts were 0.25 to 0.6 V in size (Sivasubramani et al., VLSI Symposium 2007).", "limits": "There is no silicon channel, gate metal or fixed charge, and the layer was put at the interface by hand. The potentials have no explicit long-range electrostatics. PET-MAD's energies favour large dipoles more than r²SCAN's do, so it probably exaggerates differences between layers. The slab's free faces can set its gap. The melt's height is fixed by an assumed volume for each oxide, which the added thickness mostly repeats.", "note": "This is one small glass. Its step scatters from glass to glass by 0.6 to 1.2 V, depending on the layer, so only the mean of many is a prediction. A state's shares are as the DFT code divides it among the atoms, and another division would give other shares.", "zero_of_the_shifts": "The blank only adds HfO₂ to HfO₂, which should shift nothing, yet its vacuum step lies 0.26 ± 0.05 V from that of the stack with no layer, for an unknown cause. So the zero of these shifts is unsure by about that much, and those from the blank were mostly more negative than the measured ones.", "threshold_shift_of_all_cells_V": {"mean": -0.624, "standard_error": 0.077, "cells": 123, "mean_from_the_stack_with_no_layer": -0.378}, "r2SCAN": {"vacuum_step_hafnia_less_silica_eV": 1.124, "slab_gap_eV": 2.545, "highest_filled_state_shares": {"Si": 0.0, "O": 0.95, "Hf": 0.05, "Sn": 0.0, "Sr": 0.0}, "lowest_empty_state_shares": {"Si": 0.01, "O": 0.58, "Hf": 0.05, "Sn": 0.33, "Sr": 0.03}, "threshold_shift_V": -1.52, "largest_force_left_eV_per_angstrom": 0.12, "dopants": {"Sn": {"effective_coordination_number": 5.34, "oxygen_bond_angstrom": 2.039, "share_of_its_oxygens_on_Si": 0.12, "share_of_its_oxygens_on_Hf": 0.82}, "Sr": {"effective_coordination_number": 6.14, "oxygen_bond_angstrom": 2.565, "share_of_its_oxygens_on_Si": 0.48, "share_of_its_oxygens_on_Hf": 0.52}}, "Si_O_Si_bridges": 45, "oxygens_on_one_Si": 6, "O_O_bonds": 0}, "structure_from_the_learned_potentials": {"cell_angstrom": [10.5, 10.5, 30.0], "elements": "Si O O Si Si Si Si O O Si Si O Si O O O O O O Si O O Si O O O O Si O Si O Si O O O O O O Si O O O Si O Si O Si Si O Si O Si Si O O Si O O O O O O O Si O Si O O O O O O O O O O Hf O O O O O O Hf Hf O Hf Hf Hf Hf O Hf O O Hf Hf Hf O O O O O O Hf Hf O O O O O O O Hf O O Hf O O O O O Hf O Hf O O O O O O O Hf O Hf O Hf Hf O O O Hf O Hf Hf O O O Sn O Sr O O O O O O Sr Sn Sn O Sr O Sn Sr", "tags": "11100111110010101000110110011010100010101011100001110010100110110111010111121121121111111211121121112122112111212211122121112212122112112111221111111111111111111111", "positions_angstrom": [[8.748, 0.928, 13.028], [6.389, 4.259, 13.172], [3.425, 8.773, 12.001], [3.596, 3.694, 6.559], [5.059, 10.08, 8.379], [7.6, 4.6, 12.22], [3.116, 5.004, 11.658], [9.15, 10.111, 12.233], [10.028, 1.928, 12.828], [2.049, 9.645, 12.334], [6.963, 6.134, 8.146], [6.933, 4.547, 8.437], [9.837, 9.451, 10.928], [4.485, 0.013, 5.169], [7.376, 1.528, 12.394], [4.47, 0.942, 7.683], [3.314, 2.144, 10.044], [0.477, 1.61, 7.826], [4.698, 9.013, 7.231], [1.615, 8.083, 7.018], [3.483, 5.77, 12.989], [10.241, 5.8, 9.305], [4.222, 6.594, 6.512], [0.091, 4.072, 11.392], [7.836, 3.779, 10.8], [10.227, 4.294, 7.168], [6.672, 10.283, 8.546], [4.893, 9.211, 11.412], [4.657, 2.151, 12.275], [5.058, 1.201, 6.166], [8.872, 4.253, 13.254], [3.952, 9.093, 5.767], [9.951, 10.442, 9.652], [4.401, 7.62, 5.231], [2.312, 8.982, 5.809], [0.42, 6.954, 6.945], [1.732, 9.506, 13.89], [8.428, 6.353, 7.444], [4.365, 3.303, 9.575], [5.656, 6.439, 7.254], [0.87, 9.088, 11.358], [4.059, 3.789, 8.107], [3.158, 2.051, 11.632], [4.298, 4.581, 10.602], [7.229, 3.27, 9.38], [4.502, 2.638, 5.715], [7.608, 0.792, 7.647], [0.862, 3.185, 7.643], [8.03, 2.126, 8.518], [7.419, 7.421, 10.893], [6.877, 1.575, 16.918], [0.754, 4.843, 10.133], [9.959, 5.845, 7.684], [2.048, 3.235, 6.543], [8.805, 8.234, 10.645], [10.395, 0.1, 8.08], [6.86, 7.024, 9.448], [1.39, 3.783, 9.07], [3.802, 5.15, 5.911], [4.575, 9.73, 9.894], [5.405, 10.284, 12.517], [8.996, 0.065, 7.217], [2.577, 3.472, 12.188], [5.861, 1.267, 12.896], [0.916, 9.347, 7.819], [10.285, 3.546, 12.884], [5.8, 2.589, 9.7], [6.098, 8.153, 11.508], [6.688, 1.162, 6.33], [1.946, 5.713, 10.79], [2.917, 7.122, 7.427], [7.756, 6.169, 11.835], [4.483, 1.514, 18.031], [1.944, 0.964, 17.986], [0.668, 7.611, 20.284], [6.722, 0.244, 24.831], [3.981, 5.574, 17.578], [9.262, 10.008, 20.163], [8.652, 6.021, 23.191], [9.741, 0.912, 17.021], [3.905, 1.671, 20.734], [9.916, 3.98, 22.45], [5.273, 3.941, 16.989], [0.1, 0.572, 18.822], [0.992, 4.821, 15.851], [5.256, 9.838, 19.172], [3.365, 0.259, 19.394], [4.479, 8.006, 20.089], [0.342, 2.499, 21.543], [5.25, 5.821, 23.701], [9.031, 5.254, 20.202], [5.463, 2.4, 21.875], [3.308, 3.974, 18.855], [3.563, 9.412, 23.659], [6.962, 10.233, 20.089], [10.328, 5.903, 21.764], [7.589, 7.599, 22.485], [3.497, 9.51, 21.07], [6.677, 1.703, 20.011], [10.267, 6.58, 17.954], [6.634, 4.822, 24.675], [2.329, 0.756, 12.064], [0.354, 7.522, 22.955], [5.482, 9.863, 23.641], [6.455, 7.627, 16.927], [8.952, 7.614, 21.039], [7.396, 2.687, 22.742], [6.516, 5.916, 21.784], [5.45, 6.661, 18.676], [3.969, 6.845, 21.689], [1.974, 2.484, 22.576], [3.073, 6.359, 19.434], [2.726, 0.556, 22.404], [6.048, 7.891, 23.811], [7.752, 4.023, 18.445], [9.842, 4.119, 18.704], [2.938, 4.263, 16.028], [6.368, 0.276, 22.024], [4.608, 4.108, 22.678], [6.419, 8.357, 20.86], [3.496, 6.552, 24.203], [3.083, 4.845, 20.927], [0.984, 4.231, 20.286], [9.246, 8.097, 19.094], [8.531, 9.278, 23.102], [9.875, 0.812, 22.546], [3.112, 8.833, 18.548], [8.887, 2.408, 24.781], [2.19, 6.396, 16.904], [1.823, 5.647, 22.169], [4.443, 1.298, 23.228], [1.602, 7.546, 18.515], [7.756, 9.48, 18.282], [8.164, 0.937, 23.662], [0.279, 9.12, 18.119], [10.187, 9.294, 21.95], [8.289, 4.064, 23.876], [9.818, 2.309, 19.592], [1.402, 0.653, 20.504], [5.598, 4.068, 20.095], [2.446, 7.68, 22.959], [1.441, 9.611, 22.707], [7.021, 5.545, 19.871], [2.838, 2.736, 17.402], [5.846, 1.639, 14.465], [0.33, 6.528, 14.982], [7.787, 6.903, 18.399], [9.228, 6.652, 16.142], [9.53, 4.612, 16.5], [0.869, 0.938, 15.11], [8.646, 0.694, 14.615], [0.925, 3.42, 17.42], [6.079, 9.598, 16.073], [7.32, 6.197, 15.805], [0.762, 3.68, 14.18], [4.749, 6.89, 16.182], [2.889, 7.467, 14.588], [8.106, 10.43, 16.465], [6.105, 2.843, 18.503], [3.337, 1.572, 15.62], [4.344, 3.8, 14.2], [8.452, 8.486, 16.044], [5.094, 0.811, 16.154], [7.498, 3.721, 15.482]]}, "structure_after_r2SCAN": {"cell_angstrom": [10.5, 10.5, 30.0], "elements": "Si O O Si Si Si Si O O Si Si O Si O O O O O O Si O O Si O O O O Si O Si O Si O O O O O O Si O O O Si O Si O Si Si O Si O Si Si O O Si O O O O O O O Si O Si O O O O O O O O O O Hf O O O O O O Hf Hf O Hf Hf Hf Hf O Hf O O Hf Hf Hf O O O O O O Hf Hf O O O O O O O Hf O O Hf O O O O O Hf O Hf O O O O O O O Hf O Hf O Hf Hf O O O Hf O Hf Hf O O O Sn O Sr O O O O O O Sr Sn Sn O Sr O Sn Sr", "tags": "11100111110010101000110110011010100010101011100001110010100110110111010111121121121111111211121121112122112111212211122121112212122112112111221111111111111111111111", "positions_angstrom": [[8.723, 0.952, 12.975], [6.341, 4.23, 13.116], [3.394, 8.74, 11.964], [3.596, 3.694, 6.559], [5.059, 10.08, 8.379], [7.567, 4.591, 12.199], [3.107, 4.973, 11.626], [9.169, 10.122, 12.223], [9.986, 1.964, 12.74], [2.023, 9.622, 12.295], [6.963, 6.134, 8.146], [6.933, 4.547, 8.437], [9.825, 9.438, 10.924], [4.485, 0.013, 5.169], [7.333, 1.481, 12.315], [4.47, 0.942, 7.683], [3.305, 2.112, 9.985], [0.477, 1.61, 7.826], [4.698, 9.013, 7.231], [1.615, 8.083, 7.018], [3.466, 5.727, 12.96], [10.247, 5.815, 9.294], [4.222, 6.594, 6.512], [0.064, 4.136, 11.381], [7.835, 3.767, 10.786], [10.227, 4.294, 7.168], [6.672, 10.283, 8.546], [4.866, 9.194, 11.405], [4.611, 2.11, 12.217], [5.058, 1.201, 6.166], [8.831, 4.265, 13.235], [3.952, 9.093, 5.767], [9.947, 10.429, 9.645], [4.401, 7.62, 5.231], [2.312, 8.982, 5.809], [0.42, 6.954, 6.945], [1.732, 9.524, 13.856], [8.428, 6.353, 7.444], [4.364, 3.276, 9.565], [5.656, 6.439, 7.254], [0.847, 9.03, 11.336], [4.059, 3.789, 8.107], [3.117, 2.018, 11.571], [4.298, 4.55, 10.585], [7.223, 3.265, 9.376], [4.502, 2.638, 5.715], [7.608, 0.792, 7.647], [0.862, 3.185, 7.643], [8.03, 2.126, 8.518], [7.399, 7.418, 10.888], [6.822, 1.661, 16.85], [0.758, 4.86, 10.123], [9.959, 5.845, 7.684], [2.048, 3.235, 6.543], [8.783, 8.232, 10.65], [10.395, 0.1, 8.08], [6.852, 7.039, 9.432], [1.39, 3.783, 9.07], [3.802, 5.15, 5.911], [4.564, 9.724, 9.883], [5.355, 10.258, 12.52], [8.996, 0.065, 7.217], [2.534, 3.442, 12.109], [5.826, 1.251, 12.856], [0.916, 9.347, 7.819], [10.249, 3.572, 12.858], [5.801, 2.567, 9.676], [6.077, 8.144, 11.493], [6.688, 1.162, 6.33], [1.968, 5.722, 10.747], [2.917, 7.122, 7.427], [7.722, 6.158, 11.812], [4.432, 1.626, 17.958], [1.884, 1.074, 17.892], [0.608, 7.693, 20.176], [6.653, 0.364, 24.739], [3.947, 5.684, 17.5], [9.193, 10.122, 20.057], [8.583, 6.14, 23.099], [9.666, 1.026, 16.967], [3.848, 1.764, 20.646], [9.847, 4.1, 22.357], [5.222, 4.031, 16.909], [0.049, 0.688, 18.76], [0.946, 4.919, 15.777], [5.203, 9.948, 19.087], [3.308, 0.361, 19.302], [4.429, 8.107, 20.006], [0.269, 2.618, 21.466], [5.181, 5.94, 23.608], [8.983, 5.399, 20.094], [5.395, 2.52, 21.794], [3.263, 4.074, 18.777], [3.494, 9.531, 23.567], [6.906, 10.335, 20.017], [10.253, 6.025, 21.688], [7.52, 7.718, 22.392], [3.424, 9.599, 20.971], [6.639, 1.8, 19.926], [10.232, 6.706, 17.83], [6.565, 4.941, 24.582], [2.28, 0.718, 11.965], [0.285, 7.641, 22.862], [5.413, 9.982, 23.548], [6.431, 7.736, 16.849], [8.896, 7.752, 20.958], [7.327, 2.806, 22.649], [6.47, 6.028, 21.669], [5.414, 6.761, 18.595], [3.921, 6.938, 21.599], [1.905, 2.603, 22.483], [3.022, 6.468, 19.337], [2.657, 0.675, 22.311], [5.979, 8.011, 23.719], [7.7, 4.114, 18.35], [9.794, 4.219, 18.633], [2.891, 4.357, 15.941], [6.299, 0.396, 21.931], [4.539, 4.227, 22.585], [6.346, 8.47, 20.781], [3.427, 6.672, 24.11], [3.014, 4.956, 20.852], [0.926, 4.338, 20.192], [9.205, 8.184, 19.011], [8.462, 9.397, 23.01], [9.806, 0.932, 22.454], [3.06, 8.947, 18.441], [8.818, 2.527, 24.688], [2.151, 6.495, 16.809], [1.754, 5.766, 22.076], [4.374, 1.418, 23.135], [1.557, 7.654, 18.415], [7.668, 9.533, 18.186], [8.095, 1.056, 23.569], [0.236, 9.238, 18.046], [10.117, 9.421, 21.872], [8.22, 4.183, 23.784], [9.764, 2.422, 19.519], [1.345, 0.765, 20.418], [5.548, 4.165, 20.013], [2.377, 7.799, 22.866], [1.372, 9.73, 22.615], [6.963, 5.643, 19.774], [2.786, 2.852, 17.329], [5.817, 1.656, 14.409], [0.286, 6.593, 14.855], [7.76, 6.984, 18.289], [9.194, 6.769, 16.026], [9.481, 4.729, 16.418], [0.849, 0.932, 15.117], [8.626, 0.75, 14.558], [0.88, 3.547, 17.358], [6.028, 9.679, 15.987], [7.283, 6.332, 15.689], [0.733, 3.708, 14.137], [4.713, 6.996, 16.12], [2.892, 7.476, 14.52], [8.052, 10.524, 16.406], [6.052, 2.938, 18.434], [3.302, 1.642, 15.548], [4.294, 3.764, 14.169], [8.442, 8.605, 15.946], [5.05, 0.886, 16.115], [7.438, 3.842, 15.477]]}, "run_times": ["melt and quench of 2 cells with the learned potential PET-MAD, 64 runs (164 atoms): 2,154 to 6,388 s each on 4 vCPUs (AMD EPYC, Intel Xeon).", "r²SCAN relaxation, 127 runs (164 atoms): 113 to 1,072 s each on 16 vCPUs (AMD EPYC, Intel Xeon).", "HSE06 single point, 3 runs (164 atoms): 432 to 1,224 s each on 16 vCPUs (AMD EPYC, Intel Xeon)."]}